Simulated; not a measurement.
{"formula": "SrYb2SbBr3", "space_group": "P4/mmm", "property": "refractive index and optical absorption", "method": {"name": "r²SCAN+rVV10 by independent particles, moved to HSE06's gap, without excitons, local fields, phonons or spin–orbit coupling", "program": "dft", "known_error": "We have no test on compounds of ytterbium, and in our tests on 54 other crystals with direct gaps over 1.2 eV, it missed the refractive index measured below the gap by 3% on average."}, "notes": ["The onsets share the error of HSE06's gap. In our tests on two compounds of divalent ytterbium, HSE06's gap without spin–orbit coupling was 0.3 and 0.85 eV narrower than the measured one.", "HSE06 puts ytterbium's filled 4f levels too high, so a gap that starts from them is too narrow, and far too narrow with the coupling.", "The remaining notes are on the crystal's structure and ground state.", "r²SCAN binds trivalent Yb too weakly, by about 0.6 eV for each Yb atom beyond its usual error, and divalent YbCl₂ by 0.4, in our tests against measurement.", "r²SCAN puts ytterbium's filled 4f states too high, so the real gap may be much wider than r²SCAN's.", "With spin–orbit coupling a gap in r²SCAN+rVV10 is usually too narrow, so it needn't be nearer the real one than the gap without."], "caution": "Some of these results are doubtful; see the notes after them.", "structure": {"cell": {"a": 6.088, "c": 6.242}, "sites": [["Sr", "1a", 0, 0, 0], ["Yb", "2e", 0, 0.5, 0.5], ["Sb", "1b", 0, 0, 0.5], ["Br", "1d", 0.5, 0.5, 0.5], ["Br", "2f", 0, 0.5, 0]], "relaxed_in": "r²SCAN+rVV10", "starting_structure": "a calculated one from the Open Quantum Materials Database"}, "values": {"refractive_index_at_long_wavelengths": 2.41, "electronic_permittivity": 5.82, "refractive_index_at_589_nm": 2.42, "refractive_index_at_589_nm_by_polarisation": {"across c": 2.4, "along c": 2.46}, "birefringence_at_long_wavelengths": 0.23, "birefringence_at_589_nm": 0.064, "abbe_number": null, "onset_of_direct_absorption_at_1_per_μm_eV": 1.72, "onset_above_band_gap_eV": 0.0, "onset_of_direct_absorption_at_10_per_μm_eV": 1.77, "direct_absorption_at_589_nm_per_μm": 26, "efficiency_of_an_ideal_solar_cell_0.5_μm_thick_by_direct_absorption_percent": 28.7}, "ground_state": {"method": "r²SCAN+rVV10", "program": "dft", "energy_above_hull_meV_per_atom": 81, "magnetic_order": "none"}, "notes_on_the_results": {"notes": ["The shift to HSE06's gap, of 1.54 eV, is probably set by d or f levels. It would then be false for the other transitions, and this spectrum far from the real one.", "Every transition is moved up by 1.54 eV, which makes the least direct gap 1.72 eV, as in HSE06. That is also its band gap.", "The transition across r²SCAN+rVV10's least direct gap, at Γ, is weak: its Kane energy 2|p|²/m is 0.55 eV, as a mean over polarisations (0.83 across c and 0.00 along c). That is summed over the 3 transitions within about 0.03 eV of the lowest. The first transition at that point whose mean Kane energy is 1 eV or more lies 1.53 eV higher. But absorption is strong just above that gap, so the transition across the least direct gap doesn't describe the edge.", "The polarisations' onsets lie close together: their spread, from where one reaches 1 per μm to where all do, is 0.03 eV.", "Up to 9 eV, the mean ε₂, smoothed by 0.1 eV, has peaks of 6.2 at 2.0 eV, 4.3 at 6.8 eV and 4.6 at 8.4 eV.", "Light of 589 nm lies above the direct gap, so the index there is the real part of a complex one, which we haven't tested and which can change fast with the wavelength. The mean index doesn't rise from 656 nm to 486, where it is 3.08 and 1.89, so it has no Abbe number.", "The mean indices, the absorption, its onsets and the efficiency are from n and k averaged over the three principal polarisations, whose permittivities are the eigenvalues of the complex tensor. The electronic permittivity is the mean of those eigenvalues in the static limit, and so needn't be the mean index squared. At 589 nm the three polarisations have indices of 2.40, 2.40 and 2.46, and coefficients 4πk/λ of 31, 31 and 14 per μm. Where the polarisations differ much, a real film or powder can be far from their mean, depending on its grains' size and orientation.", "Sunlight (AM1.5G) offers 22.0 mA/cm² above the band gap of 1.72 eV, of which a film 500 nm thick on a mirror, with no reflection at its front, absorbs 21.9. With only the radiative loss of a perfect absorber with that gap, a film's efficiency would be 28.7%. That is as uncertain as the absorption near the edge.", "The shift exceeds the gap that it corrects, so the strength of the absorption near the edge is uncertain. If p, d or f levels of Sb form a band edge, spin–orbit coupling mixes them, which can brighten a weak or forbidden transition, though not one that parity forbids. r²SCAN+rVV10 misplaces the f levels of Yb, so the transitions from or to them are unreliable.", "Spin–orbit coupling, which is left out, narrows the least direct gap by 0.27 eV, and may move the onsets by as much."]}, "run_times": {"this_property": ["HSE06 single point with band energies (7 atoms, 5×5×5 k-mesh, bands at 5 k-points): 88 s on 16 vCPUs (Intel Xeon).", "r²SCAN+rVV10 single point with independent-particle optics (7 atoms, 128 k-points, 103 bands, k·p interpolation between the k-points): 59 s on 4 vCPUs (Intel Xeon).", "r²SCAN+rVV10 single point with independent-particle optics (7 atoms, 128 k-points, 1 k-point for the optics, 25 empty bands): 34 s on 4 vCPUs (Intel Xeon).", "Together these used 30 vCPU-minutes."]}}